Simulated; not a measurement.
{"formula": "GeN2", "space_group": "Pa-3", "property": "point defect", "of": {"defect": "O on N's site"}, "method": {"name": "DD-RSH-CAM supercell at one k-point, with the atoms held where r²SCAN left them after a search in PBEsol, and corrected for its size", "program": "VASP 6.6.1, with our DFT code for the band gap and the permittivities, and pydefect 0.10.1 for the correction", "known_error": "Seventeen donors' levels were 0.19 eV from measured ones on average, but the six deeper than 0.1 eV were 0.4 off and the worst 1.7."}, "notes": ["Charges from +1 to −1 were calculated, in a supercell of 108 atoms whose images lie 10.5 Å apart. There, at one mean-value k-point, away from Γ, VASP relaxed ten defect structures with PBEsol, and then, with r²SCAN, the best at each charge that the defect held. A relaxation stops, often at its first step in the second functional, once it is predicted to gain under 4 meV more in the first or 8 meV in the second, and that gain is counted. One that runs out of steps may have up to 50 meV left. The size correction (after Kumagai and Oba) uses a static permittivity of 14.8.", "Only the nearest neighbours are listed, so longer bonds may be left out.", "The remaining notes are on the crystal's structure and ground state.", "The gap in r²SCAN is typically 20 to 30% too narrow, by our tests."], "caution": "Some of these results are doubtful; see the notes after them.", "values": {"host_band_gap_eV": 4.09, "stable_charges": [1, 0, -1], "transition_levels": [{"charges": "+1/0", "above_valence_band_eV": 1.26, "below_conduction_band_eV": 2.84}, {"charges": "0/-1", "above_valence_band_eV": 1.43, "below_conduction_band_eV": 2.67}]}, "structure": {"cell": {"a": 4.678}, "sites": [["Ge", "4a", 0, 0, 0], ["N", "8c", 0.4103, 0.4103, 0.4103]], "relaxed_in": "r²SCAN", "starting_structure": "a calculated one from the Open Quantum Materials Database"}, "ground_state": {"method": "r²SCAN", "program": "our DFT code", "energy_above_hull_meV_per_atom": 325, "magnetic_order": "none"}, "notes_on_the_results": {"notes": ["VASP then ran DD-RSH-CAM on three of the defect's structures and on the perfect cell, with the atoms held. Those are the states that were stable in r²SCAN or might become so, and the hybrid hasn't tested any other charge. The valence-band top is the perfect cell's highest level, moved by r²SCAN's step from its k-point to the true top, and the gap of 4.1 eV is DD-RSH-CAM's by our DFT code. DD-RSH-CAM's share of exact exchange falls from 100% at short range to 15% at long range, which is the inverse of the crystal's electronic permittivity, and is half way between at 0.3 Å.", "As the Fermi level rises through the gap, the defect's charge goes from +1 to 0, then −1. (+1/0) lies 1.26 eV above the valence-band top and 2.84 eV below the conduction-band bottom. (0/−1) lies 1.43 eV above the valence-band top and 2.67 eV below the conduction-band bottom.", "Counting from the valence-band top, the study from r²SCAN's energies, in HSE06's gap of 3.9 eV, has (+1/0) at 1.01 eV; (0/−1) at 1.33 eV. That puts (+1/0) 2.85 eV and (0/−1) 2.52 eV below HSE06's conduction-band bottom.", "At a charge of +1, it has 1 N at 1.46 Å, where N had 1 N at 1.45 Å. At a charge of 0, with one unpaired electron and 63% of the atoms' spin on one N, it has 3 Ge at 1.95 Å and 1 N at 2.07 Å, where N had 1 N at 1.45 Å and 3 Ge at 2.01 Å, and lies 0.3 Å off the site. At a charge of −1, it has 3 Ge at 1.90 Å and 1 N at 2.30 Å, where N had 1 N at 1.45 Å and 3 Ge at 2.01 Å, and lies 0.5 Å off the site.", "The charge 0 is stable by only 0.08 eV, which is within this method's error, so it may not be stable at all."]}, "run_times": {"this_property": ["Our DFT code, r²SCAN DFPT permittivity and Born charges with their ground state (12 atoms, 5×5×5 k-mesh, further k-points of its own for the field's response): 14 s on 4 vCPUs (Intel Xeon Platinum 8259CL).", "Our DFT code, RPA@r²SCAN dielectric matrix at one q-point with its ground state (12 atoms, 4 k-points, 919 empty bands, 150 eV screening cutoff): 4 s on 16 vCPUs (AMD EPYC).", "Our DFT code, DD-RSH-CAM single point (12 atoms, 5×5×5 k-mesh): 13 s on 16 vCPUs (AMD EPYC).", "Our DFT code, DD-RSH-CAM's screened stand-in single point with band energies, 2 runs (12 atoms, 5×5×5 k-mesh): 30 s (bands at 2 k-points) and 33 s (bands at 1 k-point) on 16 vCPUs.", "Our DFT code, r²SCAN single point (12 atoms, 5×5×5 k-mesh): 8 s on 4 vCPUs (Intel Xeon).", "Our DFT code, HSE06 single point with band energies, 2 runs (12 atoms, 5×5×5 k-mesh): 10 s (bands at 1 k-point) and 20 s (bands at 2 k-points) on 16 vCPUs (Intel Xeon).", "Our DFT code, r²SCAN single point with band energies (12 atoms, 250 k-points, bands at 4 k-points): 6 s on 4 vCPUs (Intel Xeon 6975P-C).", "Our DFT code, r²SCAN DFPT Γ-point phonons, permittivity and Born charges with their ground state (12 atoms, 5×5×5 k-mesh, further k-points of its own for the field's response): 16 s on 16 vCPUs (AMD EPYC).", "pydefect, finite-size charge corrections, 11 runs: 2 to 3 s each on 4 vCPUs (AMD EPYC), summing to 24 s.", "Its runs, timed or not, include those on the perfect crystal, and the semilocal search for the defect's structures."]}}